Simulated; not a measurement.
{"formula": "ZnC2O4", "space_group": "P2_1/c", "property": "Seebeck coefficient against doping and temperature", "of": {"carriers": "holes"}, "method": {"name": "Boltzmann equation at a constant relaxation time, on HSE06's bands with spin–orbit coupling, as our own script fitted them to its levels and r²SCAN's", "program": "The DFT code and BoltzTraP2 26.3.1", "known_error": "In our only tests with gaps over 1 eV in r²SCAN, on three oxides and TiCoSb, whose gaps reach 2.2 eV, it fell short of all 14 measured coefficients, typically by a third."}, "notes": ["BoltzTraP2 interpolated the bands from 286 k-points that symmetry leaves distinct, and misses further points near the edges by about 2 meV.", "Each mass is that of one parabolic band with as many holes and the same conductivity or Seebeck coefficient.", "The values without an axis are for grains of all orientations side by side. In so low a symmetry the axes are the conductivity's principal ones, which are found anew at each doping and temperature.", "While one sign of carrier conducts, the coefficient depends on how the relaxation time changes with energy, and not on its length. The second set of values has scattering in proportion to the density of states, which in doped crystals missed measurements by more, nearly always falling short, and sometimes had the wrong sign.", "Doping only moves the Fermi level in the static crystal's bands, which is crude at 10²¹ per cm³. Phonon drag and polarons are left out, and whether the crystal can be so doped or so heated isn't calculated.", "The remaining notes are on the crystal's structure and ground state.", "The gap in r²SCAN is typically 20 to 30% too narrow, by our tests."], "caution": "Some of these results are doubtful; see the notes after them.", "structure": {"cell": {"a": 5.331, "b": 5.118, "c": 6.132, "beta": 119.68}, "sites": [["Zn", "2a", 0, 0, 0], ["C", "4e", 0.4554, 0.1182, 0.9101], ["O", "4e", 0.2015, 0.2029, 0.8223], ["O", "4e", 0.3574, 0.7099, 0.6351]], "relaxed_in": "r²SCAN", "starting_structure": "a calculated one from the Materials Project"}, "values": {"net_doping_per_cm3": [1e+18, 1e+19, 1e+20, 1e+21], "seebeck_coefficient_microvolt_per_K": {"300 K": [694, 495, 299, 115], "600 K": [762, 564, 366, 171], "900 K": [799, 601, 403, 206]}, "seebeck_coefficient_with_scattering_by_density_of_states_microvolt_per_K": {"300 K": [658, 460, 265, 99], "600 K": [738, 539, 342, 152], "900 K": [775, 576, 378, 182]}, "seebeck_coefficient_by_axis_microvolt_per_K": {"best conducting": {"300 K": [699, 501, 304, 120], "600 K": [769, 571, 373, 178], "900 K": [806, 607, 409, 212]}, "second": {"300 K": [681, 482, 286, 103], "600 K": [748, 549, 351, 155], "900 K": [782, 584, 386, 188]}, "third": {"300 K": [686, 488, 290, 101], "600 K": [745, 547, 349, 154], "900 K": [784, 586, 388, 192]}}, "conductivity_over_relaxation_time_1e18_per_ohm_m_s": {"300 K": [0.019, 0.19, 1.9, 18], "600 K": [0.017, 0.17, 1.7, 16], "900 K": [0.015, 0.15, 1.5, 14]}, "conductivity_over_relaxation_time_by_axis_1e18_per_ohm_m_s": {"best conducting": {"300 K": [0.037, 0.37, 3.7, 36], "600 K": [0.035, 0.35, 3.5, 34], "900 K": [0.033, 0.33, 3.3, 32]}, "second": {"300 K": [0.0096, 0.096, 0.95, 8.3], "600 K": [0.0078, 0.078, 0.77, 7.0], "900 K": [0.0065, 0.065, 0.64, 5.9]}, "third": {"300 K": [0.0095, 0.095, 0.94, 8.1], "600 K": [0.0077, 0.077, 0.76, 6.8], "900 K": [0.0064, 0.064, 0.63, 5.8]}}, "fermi_level_below_the_valence_band_top_eV": {"300 K": [-0.15, -0.09, -0.03, 0.06], "600 K": [-0.35, -0.23, -0.11, 0.04], "900 K": [-0.56, -0.38, -0.2, 0.0]}, "conductivity_mass_in_electron_masses": {"300 K": [1.5, 1.5, 1.5, 1.6], "600 K": [1.7, 1.7, 1.7, 1.8], "900 K": [1.9, 1.9, 1.9, 1.9]}, "seebeck_mass_in_electron_masses": {"300 K": [4.7, 4.7, 4.7, 4.3], "600 K": [4.0, 4.0, 4.0, 3.7], "900 K": [3.6, 3.6, 3.5, 3.4]}, "highest_power_factor_over_relaxation_time_1e10_W_per_m_K2_s": {"300 K": 25, "600 K": 47, "900 K": 61}, "doping_at_that_power_factor_per_cm3": {"300 K": 5e+20, "600 K": 1e+21, "900 K": 1e+21}, "seebeck_coefficient_at_that_power_factor_microvolt_per_K": {"300 K": 161, "600 K": 174, "900 K": 206}, "gap_of_these_bands_eV": 5.18}, "ground_state": {"method": "r²SCAN", "program": "dft", "energy_above_hull_meV_per_atom": 81, "magnetic_order": "none"}, "notes_on_the_results": {"notes": ["The bands are r²SCAN's, corrected by a fit to HSE06's own levels at 53 k-points. Near the edges the fit misses a point that is left out of it by about 3 meV, on average.", "The bands have a gap of 5.18 eV, against a gap of 3.72 eV in r²SCAN with spin–orbit coupling.", "Within 0.3 eV of their top, the valence bands have maxima at the zone-boundary point k = (0, 0.5, 0.5) (one valley, shared by 2 bands) and at Γ (one valley, 0.20 eV lower). Here k is in the reciprocal axes of the conventional cell. Valleys with a barrier of under 15 meV between them count as one.", "The highest power factor is sought among the dopings of 10¹⁷ to 10²¹ per cm³ that give the coefficient the carriers' own sign, and leave the Fermi level within 0.5 eV of the gap. At 900 K it is still rising at one of those limits."]}, "run_times": {"this_property": ["r²SCAN+SOC single point with band energies, 5 runs (14 atoms, 72 k-points): from 7 s (bands at 9 k-points) to 21 s (bands at 115 k-points) on 16 vCPUs (AMD EPYC), summing to 75 s.", "Gaussian-process model of a hybrid's correction to the bands, 3 runs: 1 to 2 s each on 4 vCPUs (AMD EPYC), summing to 4 s.", "HSE06+SOC single point with band energies, 2 runs (14 atoms, 30 k-points, light settings): 47 s (bands at 18 k-points) and 54 s (bands at 23 k-points) on 16 vCPUs (AMD EPYC).", "BoltzTraP2, band interpolation and Boltzmann transport (14 atoms, 6 bands, 286 irreducible k-points): 5 s on 4 vCPUs (AMD EPYC).", "BoltzTraP2, band interpolation and search for valleys (14 atoms, 6 bands, 286 irreducible k-points): 2 s on 4 vCPUs (AMD EPYC).", "Together these used 48 vCPU-minutes."]}}